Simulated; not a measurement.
{"material": "amorphous Si₀.₈Be₀.₂O₁.₈ on 4H-SiC", "family": "amorphous insulators on GaN and silicon carbide", "design": {"channel": "4H-SiC", "host": "Si", "guest": "Be", "share": 0.2, "nitrogen": 0}, "what": "one cell of amorphous Si₀.₈Be₀.₂O₁.₈", "formula": "Be9O81Si36", "method": "Quenched from the melt with the learned potential PET-MAD, which also gave the vibrations, and relaxed with its cell in r²SCAN (our DFT code). The gap with vibrations is from one snapshot, so its difference from the gap at rest is noisy. A gap is at Γ. It passes over one filled level for every 20 anions, and up to as many empty ones that are spread over fewer than ten atoms. The optical permittivity is from r²SCAN in VASP.", "check_against_measurements": {"summary": "Barriers for holes were compared with 18 photoemission values from three groups, mostly of simple oxides on GaN. A change of insulator within one group's values was 0.63 eV off, against 1.03 eV for predicting no change, but among the metal oxides alone it was hardly better than predicting no change. Barriers for electrons failed the same check (1.6 eV off, no better than no change), and oxynitrides, the interface's own dipole and the other properties are unchecked.", "properties": {"barrier for holes": {"bar": "missed, with an error in a change of 0.63 eV, where 0.5 was allowed and predicting no change gives 1.03", "least_change_taken_as_resolved": "0.65 eV"}}, "failed": {"barrier for electrons": "an error in a change of 1.63 eV, against a bar of 0.50 and 1.60 for predicting no change"}}, "known_limit": "Against 12 measured cases on GaN and SiC, ten of this method's conduction edges were within about 0.8 eV, as often high as low. MgO's was about 3 eV too low, and that of an oxide of Al and Ti 1.5 eV too high. So a change in the barrier for electrons between insulators was no better than predicting none.", "caveats": ["By our own rule, a cell is partly crystallised if its cations' strongest Bragg peak is over half a perfect crystal's. Glassy ones have 0.15 to 0.4 of it, and some lie between.", "The hybrid's gaps of these glasses can miss those of real films by about 2 eV either way. Silica's is 9.9 eV against a measured 8.9 (Afanas'ev and Stesmans, 2000), and MgO's barriers on GaN are 2.3 eV for holes and 0.1 for electrons, against a measured 1.2 and 2.8 (Supardan and colleagues, 2019)."], "quench_ps": 13.8, "partly_crystallised": false, "density_g_cm3": 2.383, "optical_permittivity_zz": 2.258, "gap_ev": {"r2scan": 5.761, "hse06": 6.889, "dielectric_dependent_pbe0": 9.66, "dielectric_dependent_pbe0_with_vibrations": 9.489}, "cations": {"Be": {"anions_around": 3.222, "median_bond_angstrom": 1.618}, "Si": {"anions_around": 4.0, "median_bond_angstrom": 1.619}}, "largest_force_left_ev_angstrom": 0.022, "structure_from_learned_potential": {"lattice_angstrom": [[11.929, 0.0, 0.0], [0.0, 11.929, 0.0], [0.0, 0.0, 11.929]], "sites_fractional": [["O", 0.4692, 0.162, 0.6199], ["O", 0.3619, 0.6184, 0.9109], ["O", 0.6058, 0.3033, 0.7142], ["O", 0.7165, 0.7899, 0.9898], ["Si", 0.5942, 0.9282, 0.383], ["O", 0.0617, 0.7916, 0.9894], ["O", 0.9331, 0.364, 0.0427], ["Si", 0.548, 0.3511, 0.4555], ["Be", 0.1019, 0.0602, 0.2248], ["O", 0.9718, 0.8462, 0.6903], ["O", 0.4621, 0.311, 0.0712], ["O", 0.3347, 0.908, 0.4233], ["Si", 0.568, 0.6974, 0.5143], ["Be", 0.0884, 0.3744, 0.3704], ["O", 0.3377, 0.8503, 0.2106], ["Si", 0.0835, 0.4971, 0.7657], ["O", 0.8978, 0.1531, 0.0809], ["O", 0.9628, 0.5891, 0.9984], ["O", 0.1424, 0.8637, 0.333], ["Si", 0.9147, 0.3972, 0.5829], ["O", 0.6637, 0.6156, 0.4581], ["O", 0.6496, 0.9856, 0.9318], ["O", 0.1628, 0.1408, 0.153], ["Si", 0.5512, 0.4252, 0.6907], ["O", 0.2902, 0.187, 0.9842], ["O", 0.6704, 0.317, 0.1631], ["Be", 0.0724, 0.9051, 0.0427], ["O", 0.8071, 0.4655, 0.8878], ["O", 0.3001, 0.0447, 0.8177], ["O", 0.1829, 0.6123, 0.03], ["O", 0.425, 0.2985, 0.4348], ["Si", 0.3123, 0.3716, 0.7112], ["Si", 0.0786, 0.9501, 0.4176], ["O", 0.1119, 0.0733, 0.3582], ["O", 0.8852, 0.5886, 0.4014], ["O", 0.8078, 0.9521, 0.09], ["Be", 0.2931, 0.7258, 0.6397], ["Si", 0.3712, 0.606, 0.4007], ["O", 0.3069, 0.1245, 0.4634], ["O", 0.3269, 0.2645, 0.7936], ["O", 0.0665, 0.1965, 0.9549], ["O", 0.306, 0.8364, 0.9128], ["Si", 0.7914, 0.594, 0.5], ["O", 0.112, 0.9468, 0.5483], ["Si", 0.8763, 0.9289, 0.7423], ["O", 0.4246, 0.4444, 0.734], ["O", 0.7244, 0.9576, 0.3973], ["O", 0.1742, 0.7497, 0.6145], ["Si", 0.2742, 0.827, 0.3311], ["O", 0.6003, 0.4103, 0.3493], ["Si", 0.2334, 0.9393, 0.8675], ["O", 0.8565, 0.1136, 0.4891], ["Si", 0.5492, 0.054, 0.991], ["O", 0.5713, 0.8129, 0.4458], ["Si", 0.3898, 0.7399, 0.859], ["Si", 0.8438, 0.0185, 0.3947], ["O", 0.5168, 0.0268, 0.4378], ["O", 0.6382, 0.5947, 0.954], ["O", 0.7049, 0.1238, 0.6524], ["O", 0.5168, 0.7729, 0.8959], ["O", 0.5449, 0.4439, 0.5565], ["O", 0.0236, 0.4232, 0.862], ["O", 0.6178, 0.5293, 0.175], ["Si", 0.4357, 0.9468, 0.192], ["Si", 0.7122, 0.5605, 0.8476], ["O", 0.5388, 0.7157, 0.1096], ["O", 0.0379, 0.4532, 0.283], ["Si", 0.938, 0.238, 0.9846], ["Si", 0.9193, 0.4705, 0.3413], ["O", 0.3748, 0.7421, 0.7269], ["O", 0.9012, 0.0549, 0.6977], ["O", 0.6038, 0.1413, 0.0759], ["Si", 0.1027, 0.857, 0.6529], ["O", 0.8624, 0.9295, 0.8791], ["O", 0.3124, 0.4911, 0.4233], ["Si", 0.5024, 0.6019, 0.1773], ["Si", 0.3031, 0.5485, 0.0128], ["Si", 0.7595, 0.9154, 0.9686], ["O", 0.8219, 0.6972, 0.5815], ["O", 0.152, 0.9078, 0.7681], ["O", 0.6106, 0.7213, 0.6417], ["O", 0.6308, 0.2522, 0.4988], ["O", 0.8618, 0.0731, 0.2724], ["O", 0.0889, 0.6236, 0.8239], ["O", 0.1628, 0.9947, 0.9793], ["Be", 0.3805, 0.2173, 0.5407], ["Si", 0.8927, 0.0379, 0.1467], ["O", 0.2805, 0.4188, 0.9899], ["Si", 0.7394, 0.7415, 0.6801], ["Si", 0.3576, 0.1565, 0.8631], ["O", 0.208, 0.4538, 0.739], ["O", 0.7595, 0.8739, 0.6989], ["O", 0.4367, 0.6555, 0.5147], ["Si", 0.1668, 0.1351, 0.0209], ["O", 0.3842, 0.0521, 0.2647], ["O", 0.771, 0.67, 0.7924], ["O", 0.2984, 0.3192, 0.5877], ["O", 0.8028, 0.4743, 0.5676], ["O", 0.644, 0.3216, 0.9452], ["O", 0.6344, 0.5102, 0.7519], ["O", 0.2769, 0.6992, 0.3683], ["O", 0.8526, 0.2423, 0.8823], ["Si", 0.5968, 0.2012, 0.6223], ["Be", 0.1973, 0.1728, 0.4047], ["Be", 0.3023, 0.3659, 0.4523], ["O", 0.0061, 0.4703, 0.6543], ["Si", 0.8353, 0.1457, 0.62], ["O", 0.02, 0.9777, 0.1479], ["O", 0.5541, 0.9147, 0.2529], ["O", 0.9453, 0.9286, 0.4088], ["O", 0.8828, 0.2744, 0.6331], ["O", 0.186, 0.2993, 0.3991], ["O", 0.4597, 0.9754, 0.0615], ["O", 0.4696, 0.6201, 0.307], ["Si", 0.6759, 0.4252, 0.2401], ["Be", 0.3479, 0.3206, 0.0265], ["O", 0.4841, 0.1239, 0.8933], ["O", 0.9605, 0.3828, 0.4515], ["Be", 0.7545, 0.3221, 0.8916], ["Si", 0.0765, 0.6601, 0.9603], ["Si", 0.9333, 0.4653, 0.9536], ["Si", 0.3858, 0.0335, 0.4013], ["Si", 0.5912, 0.2778, 0.06], ["Si", 0.6008, 0.7206, 0.9891], ["O", 0.3886, 0.5571, 0.1192], ["O", 0.8075, 0.4368, 0.2741]]}, "structure_after_r2scan": {"lattice_angstrom": [[11.688, 0.223, -0.049], [0.223, 11.999, -0.074], [-0.049, -0.074, 11.873]], "sites_fractional": [["O", 0.4824, 0.1765, 0.6303], ["O", 0.3659, 0.6125, 0.9145], ["O", 0.6345, 0.3076, 0.7311], ["O", 0.7169, 0.7934, 0.003], ["Si", 0.5979, 0.9243, 0.3764], ["O", 0.0544, 0.795, 0.9953], ["O", 0.912, 0.3685, 0.03], ["Si", 0.5569, 0.3484, 0.4629], ["Be", 0.0975, 0.0692, 0.2235], ["O", 0.9806, 0.8351, 0.6766], ["O", 0.4528, 0.2937, 0.0868], ["O", 0.3364, 0.9075, 0.4164], ["Si", 0.5579, 0.7061, 0.5102], ["Be", 0.0957, 0.3788, 0.3727], ["O", 0.3469, 0.8546, 0.2009], ["Si", 0.0854, 0.5006, 0.7708], ["O", 0.8806, 0.1662, 0.0833], ["O", 0.9636, 0.5902, 0.0066], ["O", 0.1461, 0.8751, 0.3148], ["Si", 0.9201, 0.3926, 0.587], ["O", 0.6486, 0.6069, 0.4733], ["O", 0.646, 0.9798, 0.9162], ["O", 0.1538, 0.148, 0.1497], ["Si", 0.5563, 0.4248, 0.7046], ["O", 0.2777, 0.1871, 0.9813], ["O", 0.6645, 0.3032, 0.174], ["Be", 0.0647, 0.9099, 0.0442], ["O", 0.8202, 0.4925, 0.8656], ["O", 0.3048, 0.0347, 0.823], ["O", 0.1847, 0.6173, 0.0353], ["O", 0.4347, 0.2965, 0.4337], ["Si", 0.3121, 0.3668, 0.7149], ["Si", 0.0843, 0.9549, 0.4104], ["O", 0.1138, 0.0806, 0.3586], ["O", 0.87, 0.5809, 0.4037], ["O", 0.8066, 0.9623, 0.0779], ["Be", 0.3223, 0.7186, 0.6246], ["Si", 0.3635, 0.6085, 0.3986], ["O", 0.3125, 0.1258, 0.4695], ["O", 0.3039, 0.2528, 0.7851], ["O", 0.0466, 0.1947, 0.9497], ["O", 0.2965, 0.8288, 0.9155], ["Si", 0.7817, 0.5848, 0.5082], ["O", 0.1197, 0.9429, 0.5404], ["Si", 0.8868, 0.9219, 0.7336], ["O", 0.4308, 0.4204, 0.7558], ["O", 0.729, 0.9464, 0.4033], ["O", 0.1962, 0.7482, 0.605], ["Si", 0.2787, 0.8308, 0.3176], ["O", 0.6155, 0.4094, 0.3631], ["Si", 0.2291, 0.9358, 0.8671], ["O", 0.858, 0.1088, 0.4914], ["Si", 0.5493, 0.0542, 0.9822], ["O", 0.5657, 0.8039, 0.4204], ["Si", 0.389, 0.7338, 0.8643], ["Si", 0.8416, 0.0175, 0.393], ["O", 0.5197, 0.0212, 0.44], ["O", 0.6453, 0.5976, 0.9615], ["O", 0.7208, 0.1237, 0.6661], ["O", 0.5124, 0.7728, 0.9122], ["O", 0.5409, 0.4344, 0.5702], ["O", 0.0348, 0.4254, 0.8689], ["O", 0.6211, 0.5178, 0.1798], ["Si", 0.439, 0.9542, 0.1854], ["Si", 0.712, 0.5766, 0.8454], ["O", 0.5457, 0.7115, 0.1252], ["O", 0.0432, 0.4593, 0.2878], ["Si", 0.914, 0.2414, 0.9776], ["Si", 0.9203, 0.4672, 0.3437], ["O", 0.3844, 0.7322, 0.7317], ["O", 0.9215, 0.0472, 0.6982], ["O", 0.613, 0.1348, 0.0673], ["Si", 0.1149, 0.8511, 0.6433], ["O", 0.8639, 0.9151, 0.8699], ["O", 0.3099, 0.4951, 0.4273], ["Si", 0.5065, 0.5973, 0.1848], ["Si", 0.3053, 0.5476, 0.0161], ["Si", 0.7598, 0.9115, 0.9611], ["O", 0.8139, 0.6882, 0.5875], ["O", 0.1521, 0.9097, 0.761], ["O", 0.5987, 0.7515, 0.6318], ["O", 0.6467, 0.2525, 0.51], ["O", 0.8424, 0.0763, 0.2716], ["O", 0.084, 0.6271, 0.8283], ["O", 0.1537, 0.9964, 0.9763], ["Be", 0.3901, 0.2208, 0.542], ["Si", 0.8811, 0.0494, 0.1443], ["O", 0.2824, 0.4193, 0.9922], ["Si", 0.7303, 0.7558, 0.6748], ["Si", 0.3478, 0.1535, 0.862], ["O", 0.2138, 0.461, 0.7392], ["O", 0.7655, 0.884, 0.6804], ["O", 0.42, 0.6706, 0.5177], ["Si", 0.1526, 0.1373, 0.0168], ["O", 0.3819, 0.0551, 0.2648], ["O", 0.7484, 0.6953, 0.7949], ["O", 0.3057, 0.3249, 0.5861], ["O", 0.8, 0.4651, 0.5726], ["O", 0.6309, 0.3232, 0.9522], ["O", 0.6264, 0.5256, 0.7532], ["O", 0.2743, 0.7024, 0.3498], ["O", 0.8288, 0.2343, 0.872], ["Si", 0.6136, 0.2044, 0.6328], ["Be", 0.2015, 0.1756, 0.4068], ["Be", 0.3081, 0.3682, 0.4522], ["O", 0.0067, 0.4693, 0.6591], ["Si", 0.8517, 0.141, 0.6246], ["O", 0.0134, 0.9899, 0.1479], ["O", 0.5636, 0.926, 0.2433], ["O", 0.9506, 0.9312, 0.3973], ["O", 0.8997, 0.2679, 0.6338], ["O", 0.1953, 0.3012, 0.3971], ["O", 0.4572, 0.9832, 0.0544], ["O", 0.4735, 0.6116, 0.3167], ["Si", 0.6807, 0.4137, 0.2452], ["Be", 0.3403, 0.3162, 0.0347], ["O", 0.4812, 0.1325, 0.89], ["O", 0.9669, 0.3821, 0.4543], ["Be", 0.7084, 0.2866, 0.8595], ["Si", 0.0727, 0.6636, 0.9665], ["Si", 0.9312, 0.4723, 0.9487], ["Si", 0.3868, 0.0317, 0.401], ["Si", 0.5863, 0.2707, 0.0662], ["Si", 0.6033, 0.7215, 0.0023], ["O", 0.3913, 0.5561, 0.1249], ["O", 0.8166, 0.4214, 0.27]]}, "run_times": ["r²SCAN and HSE06 on the channel's crystal in our DFT code (8 atoms): 8 s on 16 vCPUs (Intel Xeon).", "melt, quench and vibrations of the glass with PET-MAD, 6 runs (126 atoms): 2,245 to 2,468 s each on 4 vCPUs (AMD EPYC).", "r²SCAN relaxation of the glass in our DFT code, 6 runs (126 atoms): 110 to 371 s each on 16 vCPUs (AMD EPYC).", "levels of the glass in our DFT code, once with HSE06 and twice with dielectric-dependent PBE0, 6 runs (126 atoms): 200 to 376 s each on 16 vCPUs (AMD EPYC, Intel Xeon).", "melt and quench of the insulator on the channel with PET-MAD, 10 runs (292 atoms): 697 to 2,661 s each on 16 vCPUs (AMD EPYC, Intel Xeon).", "r²SCAN relaxation of the stack in our DFT code, 10 runs (388 atoms): 176 to 300 s each on 16 vCPUs (AMD EPYC, Intel Xeon)."]}